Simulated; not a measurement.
{"formula": "Sr2Ca3Sb3", "space_group": "P6_3/mcm", "property": "plasma frequency and Fermi velocity", "method": {"name": "r²SCAN+rVV10", "program": "The DFT code and BoltzTraP2 26.3.1", "known_error": "In our tests on 28 metals, its plasma frequencies missed the measured ones by 13% in the median and were mostly too high, most of all in the magnets Fe and FeSn, at 1.7 and 2.6 times the measured."}, "notes": ["BoltzTraP2 interpolated the bands from 98 irreducible k-points. The sums over the Fermi surface are at 300 K, without spin–orbit coupling. The plasma frequency is Drude's, unscreened. All electrons are taken to have one mean free path λ, which isn't calculated. Correlations that make electrons heavier are left out.", "These are the figures of the magnetic order that is given, and can change much with that order."], "caution": "Some of these results are doubtful; see the notes after them.", "values": {"plasma_frequency_eV": 0.85, "rms_fermi_velocity_1e5_m_per_s": 2.62, "resistivity_times_mean_free_path_1e-16_ohm_m2": 192, "lowest_plasma_frequency_eV": 0.54, "highest_plasma_frequency_eV": 1.26, "resistivity_times_mean_free_path_along_best_axis_1e-16_ohm_m2": 89.2, "resistivity_times_mean_free_path_along_worst_axis_1e-16_ohm_m2": 452, "spin_polarisation_of_current_percent": 14}, "structure": {"cell": {"a": 9.183, "c": 7.298}, "sites": [["Sr", "4d", "1/3", "2/3", 0], ["Ca", "6g", 0.2512, 0, 0.25], ["Sb", "6g", 0.6153, 0, 0.25]], "relaxed_in": "r²SCAN+rVV10", "starting_structure": "a calculated one, made by putting other elements into a structure from the Materials Project or the Crystallography Open Database and relaxing it with the learned potential PET-OMat"}, "ground_state": {"method": "r²SCAN+rVV10", "program": "dft", "energy_above_hull_meV_per_atom": 27, "magnetic_order": "ferromagnetic", "kind_of_order_is_decided_in_this_method": false}, "notes_on_the_results": {"notes": ["The plasma frequency is 0.54 eV in the ab plane and 1.26 along c, with a root mean square of 0.85.", "The resistivity times λ is 452 × 10⁻¹⁶ Ω m² in the ab plane and 89.2 along c, with a harmonic mean of 192.", "The mean plasma frequency is 0.64 eV for the majority spin and 0.56 eV for the minority spin, which add in squares. In these sums the two spins have 0.04 and 0.09 states per eV and atom, with root-mean-square velocities of 3.47 and 2.09 × 10⁵ m/s. With one relaxation time, the current's spin polarisation is 14%, in favour of the majority spin.", "In this method it has few carriers, whose number rests on a slight overlap of the bands, so these figures are only rough.", "The remaining notes are on the crystal's structure and ground state.", "The magnetic order is undecided, since a rougher run with opposed spins, which are slight within the atomic spheres, ended near or below parallel spins and wasn't followed up. DFT often gives a metal weak moments that the real one lacks, so this one's may not be real."]}, "run_times": {"this_property": ["r²SCAN+rVV10 single point with band energies, 5 runs (16 atoms, 252 k-points, spin-polarised): from 28 s (bands at 20 k-points) to 1.7 min (bands at 320 k-points) on 16 vCPUs (AMD EPYC), summing to 5.4 min.", "BoltzTraP2, band interpolation and Boltzmann transport, 3 runs (16 atoms): from 2 s (7 bands, 20 irreducible k-points) to 3 s (8 bands, 98 irreducible k-points) on 4 vCPUs (AMD EPYC), summing to 7 s.", "Together these used 87 vCPU-minutes."]}}